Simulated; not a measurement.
{"formula": "Ba3Pb2(BO3)3Cl", "space_group": "C222_1", "property": "relaxed structure and formation energy", "method": {"name": "r²SCAN", "program": "dft", "known_error": "On oxides and halides in our tests, it missed measured formation enthalpies by 0.07 eV per atom and volumes by 1% on average. Its competing phases and elements may have used any of our builds. Put on one zero, their energies agreed within 0.13 meV per atom in nine of ten, but about one magnetic run in fifty ended in another state."}, "notes": ["A learned potential took the relaxation's first steps, and DFT finished it. No distortion of lower symmetry was looked for, except any that an order of spins or orbitals brings, so the crystal may be unstable against one.", "The values with spin–orbit coupling rest on a further run, with no atom moved. All the others leave it out. In our tests on four compounds of Pb, formation energies lay 0.12 eV per atom below measured enthalpies on average without the coupling, and 0.03 below with it.", "The hull is built from a list of measured and predicted phases of these elements, in the same method. Most of those were relaxed by a learned potential and then loosely by DFT, which in a few left the potential's cell as it was.", "Without spin–orbit coupling, which lowers free atoms of Tl, Pb, Bi and Po, the cohesive energy is too high.", "A label such as Ba1 counts that element's sites, in the structure's order.", "Our list of phases has no other structure of this formula, so none was compared.", "The gap in r²SCAN is typically 20 to 30% too narrow, by our tests.", "With spin–orbit coupling a gap in r²SCAN is usually too narrow, so it needn't be nearer the real one than the gap without."], "structure": {"cell": {"a": 10.508, "b": 14.358, "c": 7.968}, "sites": [["Ba", "4a", 0.2347, 0, 0], ["Ba", "4b", 0, 0.3484, 0.25], ["Ba", "4b", 0, 0.6437, 0.25], ["Pb", "8c", 0.1468, 0.1206, 0.4227], ["B", "4a", 0.6241, 0, 0], ["B", "8c", 0.2093, 0.2166, 0.0429], ["O", "4a", 0.493, 0, 0], ["O", "8c", 0.1331, 0.1623, 0.1448], ["O", "8c", 0.163, 0.3016, 0.9888], ["O", "8c", 0.1714, 0.3129, 0.4953], ["O", "8c", 0.1883, 0.4917, 0.8482], ["Cl", "4b", 0, 0.9421, 0.25]], "relaxed_in": "r²SCAN", "before_relaxation": {"source": "a measured one from the Crystallography Open Database", "space_group": "C222_1", "cell": {"a": 10.471, "b": 14.438, "c": 7.945}, "sites": [["Ba", "4a", 0.2353, 0, 0], ["Ba", "4b", 0, 0.3507, 0.25], ["Ba", "4b", 0, 0.6437, 0.25], ["Pb", "8c", 0.1453, 0.1219, 0.425], ["B", "4a", 0.6246, 0, 0], ["B", "8c", 0.208, 0.216, 0.0433], ["O", "4a", 0.4916, 0, 0], ["O", "8c", 0.1313, 0.1611, 0.1429], ["O", "8c", 0.161, 0.3007, 0.9874], ["O", "8c", 0.1711, 0.3125, 0.4949], ["O", "8c", 0.1886, 0.4939, 0.8475], ["Cl", "4b", 0, 0.9409, 0.25]]}}, "values": {"formation_energy_eV_per_atom": -2.603, "energy_above_hull_meV_per_atom": 0, "cohesive_energy_eV_per_atom": 5.78, "band_gap_eV": 3.85, "gap_is_direct": true, "least_direct_gap_eV": 3.85, "density_g_per_cm3": 5.74, "volume_Å3_per_atom": 16.7, "magnetic_order": "none", "formation_energy_with_spin_orbit_eV_per_atom": -2.569, "band_gap_with_spin_orbit_eV": 3.31, "least_direct_gap_with_spin_orbit_eV": 3.33, "dimensions_of_bonding": 3, "is_polar": false, "nearest_neighbours_Å": {"B–O": 1.38, "Pb–O": 2.3, "Ba–O": 2.68, "Pb–Cl": 3.16}, "neighbours": {"Ba1": "7 O at 2.71 to 2.89 Å and 2 Cl at 3.28 Å", "Ba2": "10 O at 2.71 to 3.13 Å", "Ba3": "8 O at 2.68 to 2.88 Å", "Pb": "6 O (3 at 2.30 to 2.44 and 3 at 2.83 to 3.12 Å) and 2 Cl at 3.16 and 3.29 Å", "B1 and B2": "3 O at 1.38 to 1.39 Å", "O1": "1 B at 1.38 Å and 5 Ba (1 at 2.71, 2 at 2.87 and 2 at 2.95 Å)", "O2": "1 B at 1.38 Å, 1 Pb at 2.30 Å (B–O–Pb 133°) and 2 Ba at 2.81 and 3.13 Å", "O3": "1 B at 1.38 Å, 1 Pb at 2.35 Å (B–O–Pb 101°) and 2 Ba at 2.68 and 2.78 Å", "O4": "1 B at 1.38 Å, 3 Ba (1 at 2.71, 1 at 2.78 and 1 at 2.86 Å) and 1 Pb at 2.83 Å", "O5": "1 B at 1.39 Å, 1 Pb at 2.44 Å (B–O–Pb 101°) and 3 Ba (1 at 2.88, 1 at 2.89 and 1 at 3.13 Å)", "Cl": "4 Pb (2 at 3.16 and 2 at 3.29 Å) and 2 Ba at 3.28 Å"}, "shortest_distances_of_other_pairs_Å": {"Pb–B": 2.94, "Ba–B": 3.14, "Pb–Pb": 3.67, "Ba–Pb": 3.87, "Ba–Ba": 3.99}, "lowest_mixture_of_other_formulas": [{"formula": "Ba5(BO3)3Cl", "space_group": "C222_1", "share_of_atoms": 0.333, "formation_energy_eV_per_atom": -3.048, "structure_is_from": "the Materials Project"}, {"formula": "Ba2B5O9Cl", "space_group": "Pnn2", "share_of_atoms": 0.315, "formation_energy_eV_per_atom": -2.865, "structure_is_from": "the Materials Project"}, {"formula": "PbO", "space_group": "P4/nmm", "share_of_atoms": 0.222, "formation_energy_eV_per_atom": -1.248, "structure_is_from": "the Materials Project"}, {"formula": "Ba2(BO3)Cl", "space_group": "P-3m1", "share_of_atoms": 0.13, "formation_energy_eV_per_atom": -3.046, "structure_is_by_analogy": true}], "energy_above_that_mixture_meV_per_atom": -13}, "measured": ["Measured at an unlisted temperature: a = 10.471 Å, b = 14.438 Å and c = 7.945 Å (Dong et al., Journal of the American Chemical Society, 2015; COD 4124171). The relaxed volume is 0.1% larger. In the measured cell, the relaxed fractional coordinates put every atom within 0.04 Å of its measured place.", "Measured: volume 16.68 Å³/atom (296 K, diffraction)."], "notes_on_the_results": {"notes": ["Through its 7 O and 2 Cl, Ba1 shares faces with 4 Ba and 4 Pb, edges with 2 Pb and 2 B, and corners with 4 Ba, 2 Pb and 3 B. Through its 10 O, Ba2 shares faces with 5 Ba and 2 Pb, edges with 2 Pb and 4 B, and corners with 4 Ba, 2 Pb and 2 B. Through its 8 O, Ba3 shares faces with 5 Ba, edges with 2 Pb and 2 B, and corners with 2 Ba, 4 Pb and 4 B. Through its 6 O and 2 Cl, Pb shares faces with 3 Ba and 2 Pb, edges with 3 Ba and 2 B, and corners with 4 Ba, 3 Pb and 2 B. Through its 3 O, B1 shares edges with 4 Ba and 2 Pb, and corners with 3 Ba. Through its 3 O, B2 shares edges with 2 Ba and 1 Pb, and corners with 3 Ba and 2 Pb.", "The formation energy is relative to bcc Ba, fcc Pb, α-rhombohedral B, O₂ molecules and Cl₂ molecules.", "The relaxed crystal is itself among the listed phases, one from the Materials Project, and the Materials Project or the COD lists a sample in its space group.", "No moments survive from a start with parallel spins.", "The band gap is direct, at Γ."]}, "run_times": {"relaxation_and_ground_state": ["The learned potential PET-MAD, first guess at the structure, which DFT may not use (36 atoms): 10 s on 4 vCPUs (AMD EPYC).", "r²SCAN single point, 2 runs (36 atoms): 24 s (72 k-points) and 28 s (3×3×3 k-mesh, spin-polarised) on 16 vCPUs (AMD EPYC).", "r²SCAN single point (36 atoms, 16 k-points): 38 s on 4 vCPUs (AMD EPYC).", "r²SCAN relaxation (36 atoms, 3×3×3 k-mesh, 8 steps): 28 s on 16 vCPUs (AMD EPYC).", "r²SCAN single point with band energies, 2 runs (36 atoms, 3×3×3 k-mesh): 18 s (bands at 4 k-points) and 39 s (bands at 46 k-points) on 16 vCPUs (AMD EPYC).", "r²SCAN+SOC single point with band energies, 2 runs (36 atoms, 16 k-points): 53 s (bands at 10 k-points) and 63 s (with a search for the band edges over many further k-points) on 16 vCPUs (AMD EPYC).", "Together these used 71 vCPU-minutes."]}}